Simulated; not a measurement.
{"property": "formation energy and charge levels of a defect in a 2D semiconductor or insulator", "host": "monolayer PtSe₂ (1T)", "formula": "PtSe2", "defect": "Re on a site of Pt beside O on a site of Se", "symbol": "Re_Pt–O_Se", "series": ["Atoms on a site of Pt, beside O on a site of Se, in monolayer PtSe₂, with what is put in changing", "Monolayers with Re on the site of a cation beside O on the site of an anion, with the host changing"], "method": "Plane-wave PAW DFT in our DFT code, on a free-standing monolayer that repeats only in its plane, with no symmetry and no vibrations. r²SCAN+rVV10 made 96 rough relaxations in a cell of 36 sites at one k-point, from different sites, remade bonds, random moves and net spins, and from the lowest neutral shapes among 120 relaxations in a learned potential. The search had no starts from the learned potential PET-MAD. In 3,051 other cases its starts gave a neutral form over 0.1 eV (4% of a typical gap) below the other first starts' in 1.0%, and such a form of another defect in 2.4%. That test covered only neutral states. r²SCAN+rVV10 relaxed the lowest few at each charge in the main cell of 75 sites at Γ, and HSE06, which has no dispersion here, relaxed the lowest few of those, and each charge's shape at the next. r²SCAN+rVV10 also tried HSE06's lowest. rev-vdW-DF2 relaxed only r²SCAN+rVV10's lowest, or failing that HSE06's. Each of these three functionals has its own lattice, which is held. Forces were brought under 0.025 eV/Å. The charges from −2 to +2 were tried. The screened hybrid is a single point on HSE06's structure. It is r²SCAN with a share of exact exchange that follows the sheet's calculated screening, from 6% at short range to 100% at long range. Spin–orbit coupling is only in the values that name it, which are single points with any moment along the normal. Each listed charge's lowest state in the main cell was tested by our DFT code's search for lower electronic states. A charged cell is corrected to a lone defect by our own form of the dielectric-slab correction (after Komsa and others, Phys. Rev. X 4, 031044), with r²SCAN+rVV10's static polarisabilities and the far atoms' potentials.", "lab_check_and_known_error": "This kind missed its lab check for levels, sites and ionisation energies, and passed it for the type of doping. The levels were measured by tunnelling in Mo and W dichalcogenides on substrates, while these sheets are free, and are themselves uncertain by 0.1 to 0.35 eV. With spin–orbit shifts added, HSE06's one-electron levels missed 21 measured depths by 0.30 eV on average (14% of the gap, against a mark of 10%), mostly by being shallower, and ordered 87% of clearly different pairs rightly. Its charge transition levels missed 12 by 0.29 eV (15%), the screened hybrid's by 0.27 (14%), and both ordered only 55% rightly. HSE06 had the measured type of doping in 24 of 26 cases, and the site, shape or spin in 10 of 14, some of them measured on thicker crystals, and two hosts' ionisation energies missed by 3% on average. Before doubtful measurements were set aside those were 25 of 29, 10 of 15 and, for three hosts, 6%. No formation energy was checked against a measurement. In r²SCAN+rVV10, and mostly in Mo and W dichalcogenides, a cell about twice as large moved formation energies and levels by 0.02 eV on average (under 1% of the mean energy or gap), though a shallow carrier's can move by 0.2. In that functional VASP repeated 49 formation energies to 0.02 eV on average (0.7% of their mean size), and 99 levels to under 0.01 eV (0.3% of the gap). In 59 cases from across this kind, a search with three times the starts found an HSE06 state that was over 0.1 eV lower (4% of a typical gap) at 10 of 195 charges, by up to 0.85 eV, though at none in a Mo or W dichalcogenide.", "definitions": "A defect counts as named while its guests stay near their sites and no other atom leaves its own by most of a bond. Other defects of the same atoms, such as swaps, weren't searched in full. Charge transition levels are thermodynamic, between the lowest shapes and spins found at each charge, and include the weakly screened energy of charging a sheet in vacuum. Of the band gaps, only the screened hybrid's and G₀W₀'s have that energy too, so a level just beyond another method's edge (a negative depth) can be inside a free sheet's gap. The screened hybrid's depths can be a few tenths of an eV too large, as its gap is mostly wider than G₀W₀'s and lacks spin–orbit coupling. A substrate or a dielectric would narrow the gap, and make donors and acceptors shallower. A carrier spreads over the cell if its mean weight on the outer half of the atoms is over 60% of that on all. A charge that is only such a carrier isn't counted, and a method that doesn't hold a charge has no value for its levels. A defect that is positive at mid-gap acts as a donor, and one that is negative as an acceptor, while a neutral one may still be a deep trap. There two charges are given where a level lies within 0.1 eV, and a neutral defect's spread carrier counts as given up. The screening length is 2π times the in-plane polarisability. One-electron levels are Kohn–Sham eigenvalues above that method's valence band, aligned by the far atoms with no charge correction. They're among the ten bands on either side of the last filled one, less those that spread over the cell. Without spin or spin–orbit coupling each holds two electrons. HSE06's solid reservoirs have r²SCAN+rVV10's cells, which are scaled to its own minimum unless they hold layers, chains or molecules. In a limit that is rich in one of the host's elements, the monolayer sets the other's, and no further compound is considered. A method in which the monolayer is unstable against its elements has no such limits. Heights count from the bent sheet, and nearest atoms are in Å from the defect's middle, with z along the normal. Moments are Hirshfeld's. A small v is a vacancy.", "notes": ["In HSE06 at the charges +1, 0 and -1 the O is bonded only to the Re, so the pair's name fits poorly there.", "HSE06 suits metals poorly, so its formation energies that rest on metallic Pt are less sure, though the levels don't rest on that. In HSE06, r²SCAN+rVV10 and rev-vdW-DF2 that metal has a cohesion of about 4.9, 6.1 and 5.9 eV an atom.", "HSE06 suits metals poorly, so its formation energies that rest on metallic Re are less sure, though the levels don't rest on that. In HSE06, r²SCAN+rVV10 and rev-vdW-DF2 that metal has a cohesion of about 6.8, 8.0 and 8.1 eV an atom.", "Re_Pt–O_Se(-1) has opposed moments in HSE06, which favours them, so it may be a broken-symmetry stand-in for the true spin state. Its largest moment is 0.4 μB there, and 0.3 in r²SCAN+rVV10.", "In HSE06 the level to the charge +2 lies well inside the valence band, and isn't listed.", "In HSE06 the level to the charge -2 lies well inside the conduction band, and isn't listed."], "host_values": {"lattice_constants_Å": {"HSE06": [3.692], "r²SCAN+rVV10": [3.684], "rev-vdW-DF2": [3.719]}, "bonds_in_HSE06_Å": {"Pt–Se": [2.5]}, "band_gap_eV": {"HSE06": 1.98, "screened hybrid": 2.47, "r²SCAN+rVV10": 1.57, "rev-vdW-DF2": 1.3, "r²SCAN+rVV10 with spin–orbit coupling": 1.4, "G₀W₀ from r²SCAN, on HSE06's structure": 2.35}, "valence_band_from_the_vacuum_eV": {"HSE06": -6.13, "screened hybrid": -6.44, "r²SCAN+rVV10": -5.95, "rev-vdW-DF2": -5.86, "r²SCAN+rVV10 with spin–orbit coupling": -5.75}, "static_screening_length_in_r²SCAN+rVV10_Å": 45.9, "formation_energy_eV_per_formula_unit": {"HSE06": -1.55, "r²SCAN+rVV10": -1.06, "rev-vdW-DF2": -0.88}}, "formation_energy_when_neutral_eV": {"caution": "Some of these results are doubtful; see the notes after them.", "from hcp Re, O₂ gas, fcc Pt and solid Se (P3_121)": {"HSE06": 1.21, "r²SCAN+rVV10": 0.87, "rev-vdW-DF2": 0.64}, "on the two limits": "They are lower bounds, since a guest's own compounds with the host's elements may form first, which can raise them by several eV.", "Pt-rich, with Re from hcp Re and O from O₂ gas": {"HSE06": 0.43, "r²SCAN+rVV10": 0.34, "rev-vdW-DF2": 0.2}, "Se-rich, with Re from hcp Re and O from O₂ gas": {"HSE06": -0.34, "r²SCAN+rVV10": -0.19, "rev-vdW-DF2": -0.24}, "notes_on_the_results": {"caution": ["The defect overlaps its images, so this value depends on the cell's size. In r²SCAN+rVV10 it moves by +0.14 eV from Γ to the zone's boundary."]}}, "energy_to_part_it_into_its_two_neutral_defects_eV": {"HSE06": 0.94, "r²SCAN+rVV10": 0.82, "rev-vdW-DF2": 1.3}, "charge_with_the_Fermi_level_at_mid_gap": {"HSE06": "0", "screened hybrid": "0", "r²SCAN+rVV10": "0", "rev-vdW-DF2": "0"}, "charges_stable_within_the_gap": {"HSE06": [1, 0, -1], "screened hybrid": [1, 0, -1]}, "charge_transition_levels": [{"transition": "(+1/0)", "from_the_vacuum_eV": {"HSE06": -5.71, "screened hybrid": -5.73, "r²SCAN+rVV10": -5.7, "rev-vdW-DF2": -5.67, "r²SCAN+rVV10 with spin–orbit coupling": -5.69}, "above_the_valence_band_eV": {"HSE06": 0.42, "screened hybrid": 0.71, "r²SCAN+rVV10": 0.25, "rev-vdW-DF2": 0.19, "r²SCAN+rVV10 with spin–orbit coupling": 0.06}, "below_the_conduction_band_eV": {"HSE06": 1.56, "screened hybrid": 1.76, "r²SCAN+rVV10": 1.32, "rev-vdW-DF2": 1.11, "r²SCAN+rVV10 with spin–orbit coupling": 1.33}}, {"transition": "(0/-1)", "from_the_vacuum_eV": {"HSE06": -4.92, "screened hybrid": -4.92, "r²SCAN+rVV10": -4.84, "rev-vdW-DF2": -4.79, "r²SCAN+rVV10 with spin–orbit coupling": -4.82}, "above_the_valence_band_eV": {"HSE06": 1.21, "screened hybrid": 1.52, "r²SCAN+rVV10": 1.11, "rev-vdW-DF2": 1.07, "r²SCAN+rVV10 with spin–orbit coupling": 0.93}, "below_the_conduction_band_eV": {"HSE06": 0.77, "screened hybrid": 0.95, "r²SCAN+rVV10": 0.46, "rev-vdW-DF2": 0.23, "r²SCAN+rVV10 with spin–orbit coupling": 0.47}}], "agreement_of_the_methods": "HSE06, r²SCAN+rVV10 and rev-vdW-DF2 agree on the sign of the formation energy from the elements, and span 0.57 eV, or 47% of the largest. HSE06, screened hybrid, r²SCAN+rVV10 and rev-vdW-DF2 agree on its charge at mid-gap. From the vacuum, the 4 functionals' (+1/0) levels span 0.06 eV, or 3% of HSE06's gap. From the vacuum, the 4 functionals' (0/-1) levels span 0.13 eV, or 7% of HSE06's gap.", "states": [{"charge": 1, "method": "HSE06", "net_spin_μB": 0, "structure": "One Re lies 0.37 Å along the normal and 0.35 Å sideways from a site of Pt, with 1 O at 1.68 Å, 5 Se at 2.53 (×2), 2.55 (×2) and 2.85 Å and 2 Pt at 3.42 Å. One O lies 0.32 Å outwards and 0.64 Å sideways from a site of Se, with 1 Re at 1.68 Å. From it, that site's other neighbours are 2 Pt at 3.02 Å. The two sites are 2.50 Å apart. The Re and the O are 1.68 Å apart.", "Bader_charges_e": ["Re +1.46", "O -0.82"], "one_electron_levels_in_the_gap_eV": {"HSE06": ["0.05: filled, 61% on Se, 24% on Re, 14% on Pt", "1.04: empty, 57% on Se, 36% on Pt, 5% on O", "1.43: empty, 56% on Se, 39% on Pt"], "r²SCAN+rVV10 with spin–orbit coupling": ["0.03 (×2): filled", "0.44 (×2): empty", "0.76 (×2): empty"]}, "charge_correction_eV": 0.7, "nearest_atoms": ["Re 0.00 -0.57 0.40", "O 0.00 0.57 1.64", "Se 0.00 -2.93 -1.19", "Se 1.81 0.08 -1.24", "Se -1.81 0.08 -1.24", "Pt -1.86 2.26 -0.04", "Pt 1.86 2.26 -0.04", "Se 1.89 -1.98 1.37", "Se -1.89 -1.98 1.37", "Se 0.00 3.31 -1.32", "Se -1.83 4.35 1.28", "Se 1.83 4.35 1.28", "Pt 1.84 -4.08 0.04", "Pt -1.84 -4.08 0.04", "Se 3.67 1.22 1.30", "Se -3.67 1.22 1.30", "Pt 3.71 -0.93 0.03", "Pt -3.71 -0.93 0.03"], "next_states_found": [{"higher_by_eV": {"HSE06": 0.3}, "net_spin_μB": 2, "structure": "One Re lies 0.19 Å along the normal and 0.21 Å sideways from a site of Pt, with 1 O at 1.84 Å and 5 Se at 2.52 (×2), 2.59 (×2) and 2.65 Å. One O lies 0.61 Å inwards and 0.14 Å sideways from a site of Se, with 1 Re at 1.84 Å and 2 Pt at 2.29 Å. The two sites are 2.50 Å apart. The Re and the O are 1.84 Å apart."}]}, {"charge": 0, "method": "HSE06", "net_spin_μB": 1, "structure": "One Re lies 0.45 Å along the normal and 0.30 Å sideways from a site of Pt, with 1 O at 1.68 Å and 5 Se at 2.54 (×3), 2.56 and 2.84 Å. One O lies 0.49 Å outwards and 0.85 Å sideways from a site of Se, with 1 Re at 1.68 Å. From it, that site's other neighbours are 2 Pt at 3.13 and 3.35 Å. The two sites are 2.50 Å apart. The Re and the O are 1.68 Å apart.", "largest_moments_μB": ["Se 0.36", "Pt 0.32"], "Bader_charges_e": ["Re +1.47", "O -0.81"], "one_electron_levels_in_the_gap_eV": {"HSE06": ["0.11: up, filled, 58% on Se, 27% on Re, 14% on Pt", "0.43: up, filled, 62% on Se, 31% on Pt", "1.30: up, empty, 56% on Se, 40% on Pt", "0.13: down, filled, 54% on Se, 31% on Re, 14% on Pt", "1.23: down, empty, 56% on Se, 37% on Pt", "1.75: down, empty, 55% on Se, 38% on Pt"], "r²SCAN+rVV10 with spin–orbit coupling": ["0.08: filled", "0.16: filled", "0.37: filled", "0.67: empty", "0.78: empty", "1.06: empty"]}, "nearest_atoms": ["Re 0.09 -0.50 0.50", "O -0.09 0.50 1.84", "Se 0.09 -2.82 -1.14", "Se 1.86 0.19 -1.18", "Se -1.68 0.19 -1.19", "Pt 1.94 2.39 -0.04", "Pt -1.74 2.39 -0.03", "Se 2.02 -1.87 1.41", "Se -1.82 -1.93 1.42", "Se 0.10 3.42 -1.31", "Se -3.55 1.33 1.34", "Se -1.71 4.48 1.28", "Pt 1.94 -3.97 0.08", "Se 1.96 4.49 1.24", "Se 3.78 1.37 1.28", "Pt -1.74 -3.99 0.07", "Pt 3.80 -0.81 0.04", "Pt -3.59 -0.82 0.06"], "next_states_found": [{"higher_by_eV": {"HSE06": 0.2}, "net_spin_μB": 3, "structure": "One Re lies 0.21 Å sideways from a site of Pt, with 1 O at 2.00 Å, 5 Se at 2.55 (×2), 2.58 (×2) and 2.62 Å and 2 Pt at 3.43 Å. One O lies 0.60 Å inwards and 0.05 Å sideways from a site of Se, with 1 Re at 2.00 Å and 2 Pt at 2.21 Å. The two sites are 2.50 Å apart. The Re and the O are 2.00 Å apart."}]}, {"charge": -1, "method": "HSE06", "net_spin_μB": 0, "structure": "One Re lies 0.50 Å along the normal and 0.28 Å sideways from a site of Pt, with 1 O at 1.67 Å and 5 Se at 2.54 (×4) and 2.85 Å. One O lies 0.59 Å outwards and 0.90 Å sideways from a site of Se, with 1 Re at 1.67 Å. From it, that site's other neighbours are 2 Pt at 3.33 Å. The two sites are 2.50 Å apart. The Re and the O are 1.68 Å apart.", "largest_moments_μB": ["Se -0.37", "Se 0.37", "Pt 0.35", "Pt -0.35"], "Bader_charges_e": ["Re +1.49", "O -0.81"], "one_electron_levels_in_the_gap_eV": {"HSE06": ["0.18: up, filled, 53% on Se, 31% on Re, 15% on Pt", "0.50: up, filled, 60% on Se, 31% on Pt, 5% on Re", "1.79: up, empty, 55% on Se, 40% on Pt", "0.18: down, filled, 53% on Se, 31% on Re, 15% on Pt", "0.50: down, filled, 60% on Se, 31% on Pt, 5% on Re", "1.79: down, empty, 55% on Se, 40% on Pt"], "r²SCAN+rVV10 with spin–orbit coupling": ["0.22 (×2): filled", "0.46: filled", "0.53: filled", "1.13: empty", "1.20: empty"]}, "charge_correction_eV": 0.76, "nearest_atoms": ["Re 0.00 -0.48 0.57", "O 0.00 0.48 1.95", "Se 1.74 0.23 -1.14", "Se -1.74 0.23 -1.14", "Se 0.00 -2.78 -1.11", "Pt 1.84 2.43 -0.03", "Pt -1.84 2.43 -0.03", "Se 1.94 -1.86 1.44", "Se -1.94 -1.87 1.44", "Se 0.00 3.45 -1.29", "Se -1.84 4.54 1.25", "Se 1.85 4.54 1.25", "Se 3.68 1.40 1.30", "Se -3.67 1.40 1.30", "Pt 1.85 -3.94 0.09", "Pt -1.84 -3.94 0.09", "Pt 3.69 -0.77 0.05", "Pt -3.69 -0.77 0.05"]}], "lowest_neutral_shapes_of_the_search": [{"method": "r²SCAN+rVV10, roughly, in the small cell", "above_the_lowest_eV": 0.0, "net_spin_μB": 1, "structure": "One Re lies 0.42 Å along the normal and 0.34 Å sideways from a site of Pt, with 1 O at 1.69 Å, 5 Se at 2.52 (×2), 2.54, 2.58 and 2.83 Å and 2 Pt at 3.42 Å. One O lies 0.50 Å outwards and 0.89 Å sideways from a site of Se, with 1 Re at 1.69 Å. From it, that site's other neighbours are 2 Pt at 3.16 and 3.36 Å. The two sites are 2.51 Å apart. The Re and the O are 1.69 Å apart."}, {"method": "r²SCAN+rVV10, roughly, in the small cell", "above_the_lowest_eV": 0.12, "net_spin_μB": 3, "structure": "One Re lies 0.20 Å sideways from a site of Pt, with 1 O at 2.00 Å, 5 Se at 2.55 (×2), 2.57 (×2) and 2.61 Å and 2 Pt at 3.44 Å. One O lies 0.58 Å inwards and 0.06 Å sideways from a site of Se, with 1 Re at 2.00 Å and 2 Pt at 2.23 Å. The two sites are 2.51 Å apart. The Re and the O are 1.99 Å apart."}, {"method": "r²SCAN+rVV10, roughly, in the small cell", "above_the_lowest_eV": 0.46, "net_spin_μB": 3, "structure": "One Re lies 0.15 Å along the normal and 0.31 Å sideways from a site of Pt, with 1 O at 1.81 Å, 5 Se at 2.49, 2.55, 2.59 (×2) and 2.71 Å and 2 Pt at 3.38 and 3.42 Å. One O lies 0.21 Å inwards and 0.72 Å sideways from a site of Se, with 1 Re at 1.81 Å and 1 Pt at 2.20 Å. From it, that site's other neighbours are 1 Pt at 3.08 Å. The two sites are 2.51 Å apart. The Re and the O are 1.81 Å apart."}, {"method": "r²SCAN+rVV10, roughly, in the small cell", "above_the_lowest_eV": 0.6, "net_spin_μB": 1, "structure": "One Re lies 0.20 Å along the normal and 0.23 Å sideways from a site of Pt, with 1 O at 1.82 Å, 5 Se at 2.50, 2.56, 2.58 (×2) and 2.67 Å and 1 Pt at 3.42 Å. One O lies 0.43 Å inwards and 0.43 Å sideways from a site of Se, with 1 Re at 1.82 Å and 1 Pt at 2.20 Å. From it, that site's other neighbours are 1 Pt at 2.74 Å. The two sites are 2.51 Å apart. The Re and the O are 1.82 Å apart."}], "run_times": ["r²SCAN+rVV10 single point in our DFT code (36 atoms): 16 s on 4 vCPUs (AMD EPYC).", "r²SCAN+rVV10 rough relaxations of the search, up to eight in turn, in our DFT code, 20 runs (36 atoms): 84 to 2,215 s each on 4 vCPUs (AMD EPYC 9755).", "relaxations with a learned potential, and not DFT (36 atoms): 7 s on one shared H100.", "r²SCAN+rVV10 single point in our DFT code, 7 runs (75 atoms): 33 to 178 s each on 16 vCPUs (AMD EPYC, AMD EPYC 9755).", "r²SCAN+rVV10 relaxation in our DFT code, 15 runs (75 atoms): 175 to 641 s each on 16 vCPUs (AMD EPYC 9755).", "HSE06 single point in our DFT code (75 atoms): 195 s on 16 vCPUs (AMD EPYC).", "HSE06 relaxation in our DFT code, 16 runs (75 atoms): 15 to 52 s each on one H100.", "HSE06 search for a lower electronic state in our DFT code, 5 runs (75 atoms): 36 to 57 s each on one H100.", "r²SCAN+rVV10 search for a lower electronic state in our DFT code, 6 runs (75 atoms): 315 to 709 s each on 16 vCPUs (AMD EPYC 9755).", "screened hybrid single point in our DFT code (75 atoms): 23 s on one H200.", "screened hybrid single point with a search for a lower electronic state in our DFT code, 5 runs (75 atoms): 79 to 92 s each on one H100.", "rev-vdW-DF2 single point in our DFT code (75 atoms): 33 s on 16 vCPUs (AMD EPYC).", "rev-vdW-DF2 relaxation with a search for a lower electronic state in our DFT code, 5 runs (75 atoms): 220 to 835 s each on 16 vCPUs (AMD EPYC 9755).", "r²SCAN+rVV10 spin–orbit single point in our DFT code (75 atoms): 12 s on one H100.", "r²SCAN+rVV10 spin–orbit single point with a search for a lower electronic state in our DFT code, 5 runs (75 atoms): 21 to 51 s each on one H100."]}